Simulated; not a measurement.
{"formula": "Ba2Pt4Sb3As", "space_group": "P-4m2", "property": "Bader charges", "method": {"name": "r²SCAN, with Bader's analysis of the density", "program": "our DFT code", "known_error": "In our tests on over 100 crystals, our DFT code's and VASP's mean charges of an element differed by 0.01 e in the median, and by about 0.3 e at most, in perchlorates, where our DFT code's match a calculation with all the electrons."}, "notes": ["Sites are numbered by element in the order of the structure's list, and are given only where an element's atoms differ by 0.05 e or more.", "A Bader charge is not an oxidation state: in a salt it's usually smaller, and in an alloy it also counts how the atoms share the space.", "Our own script averages the atoms' charges, and gives any maximum of the density on a bond between two like atoms of a non-metal or metalloid to those atoms.", "Electrons between the atoms, as in an electride, count as an atom's unless the density has a maximum there.", "The values leave out spin–orbit coupling."], "values": {"mean_charges_e": {"Ba": 1.31, "Pt": -0.89, "Sb": 0.34, "As": -0.08}, "charges_of_unlike_sites_e": {"Pt1": -0.85, "Pt2": -0.85, "Pt3": -0.93, "Sb1": 0.38, "Sb2": 0.31}, "mean_basin_volumes_Å3": {"Ba": 24.8, "Pt": 24.5, "Sb": 22.6, "As": 20.1}}, "structure": {"cell": {"a": 4.753, "c": 10.443}, "sites": [["Ba", "2g", 0, 0.5, 0.2526], ["Pt", "1a", 0, 0, 0], ["Pt", "1b", 0.5, 0.5, 0], ["Pt", "2g", 0, 0.5, 0.6112], ["Sb", "1c", 0.5, 0.5, 0.5], ["Sb", "2g", 0, 0.5, 0.8735], ["As", "1d", 0, 0, 0.5]], "relaxed_in": "r²SCAN", "starting_structure": "a calculated one from the Alexandria database"}, "ground_state": {"method": "r²SCAN", "program": "our DFT code", "energy_above_hull_meV_per_atom": 23, "magnetic_order": "none"}, "run_times": {"this_property": ["Our DFT code, r²SCAN single point with Bader charges (10 atoms, 384 k-points): 68 s on 4 vCPUs (Intel Xeon)."]}}